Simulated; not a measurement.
{"material": "amorphous Sb₄₇Se₃₃Te₂₀", "family": "selector and phase-change alloys", "design": {"base": "Sb", "second": "Te", "second_percent": 20, "third": "Se", "third_percent": 33, "fourth": null, "fourth_percent": 0}, "nominal_atomic_percent": {"Sb": 47.0, "Se": 33.0, "Te": 20.0}, "method": "One cell of this glass, which learned potentials quenched from the melt and DFT then relaxed. One cell's values scatter about the glass's. The melts were cooled under a load, which was chosen to bring six trial glasses near their measured densities. So fast a quench leaves more disorder than a real glass has, and the composition may really crystallise or unmix. The cells were relaxed in r²SCAN+rVV10 at one k-point, without spin, first by VASP and then more tightly by our DFT code, which moved this cell's atoms by up to 0.27 Å. The density, the neighbours, the spectrum and HSE06's levels are our DFT code's, of the cells as it left them. The moduli, the formation energy and any dielectric constant are VASP's, of the cells as VASP had left them. A cell counts as relaxed if no force is over 0.15 eV/Å. A learned potential proposes how the ions follow a strain or a field, and directions in which it slides are pinned. That can leave one cell's modulus a fifth too high. The moduli are Voigt's averages, an upper bound. Neighbours are counted within 0.4 Å of the sum of their covalent radii but not across four-membered rings, and their means are over the atoms. The mean bond length averages each kind of bond's median. The formation energy is from the elements' crystals and molecules, whose runs had their own cutoff and k-meshes, with no correction. The electrons' responses are plain r²SCAN's. The spectrum is our DFT code's, of independent electrons on a 2×2×2 mesh, with the empty bands raised by HSE06's shift. Tauc's line is fitted where α is 100,000 to 400,000 per cm. The index is at 1550 nm, from that spectrum alone. The index leaves out the defects' absorption, below the Tauc gap or under 0.25 eV in r²SCAN. From that cut up to the foot of the range of Tauc's fit, or to 0.2 eV above the cut if that is higher, ε₂ is capped by a curve of Tauc's form, (1 − cut/E)², which is scaled to meet the spectrum there, so that ε₂ falls to zero with no step. That shape is a choice. The cut, and the share of ε₂ that the cap keeps, are the whole glass's. A nearly gapless cell's index can be a fifth from the others'. In plain r²SCAN this cell's gap is 0.74 eV at Γ, but 0.40 eV on the spectrum's mesh, so a gap at Γ overstates its band gap.", "check_against_measurements": {"summary": "Against measurements on chalcogenide films and glasses, this method's mean error, and its root-mean-square error in a change, were: density 3% low and 4% (32 cases, and 1 with no value); Young's modulus 14% low and 20% (32 cases); index 7% high and 11% (18 cases); dielectric constant κ 4% high and 24% (8 cases, and 2 with no value); Tauc gap 22% low and 29% (27 cases). Over amorphous materials of all sorts, they were 1% high and 2% for 50 bond lengths, and 1% high and 13% for 53 coordination numbers. Between like materials the Tauc gap did no better than predicting no change. There were too few cases to judge dielectric constant κ. No formation energy or thermal conductivity was compared. The check didn't have the cap on the spectrum, or our DFT code's relaxation, spectra and levels, so the errors with those are untested.", "properties": {"density": {"bar": "met", "least_change_taken_as_resolved": "10%"}, "Young's modulus": {"bar": "missed, with an error in a change of 20%, against a bar of 13% and 44% for predicting no change", "least_change_taken_as_resolved": "22%"}, "refractive index": {"bar": "missed, with an error in a change of 11%, against a bar of 3.5% and 22% for predicting no change", "least_change_taken_as_resolved": "13%"}, "mean bond length": {"bar": "missed, with an error in a change of 2.7% among films, against a bar of 2% and 22% for predicting no change", "least_change_taken_as_resolved": "4%"}, "mean coordination number": {"bar": "missed, with an error in a change of 13% (15% among films), against a bar of 10% and 69% for predicting no change", "least_change_taken_as_resolved": "17%"}}, "failed": {"Tauc gap, between like materials": "an error in a change of 29%, against a bar of 9% and 24% for predicting no change"}}, "atoms_in_the_cell": {"Sb": 48, "Se": 34, "Te": 20}, "density_g_per_cm3": 5.677, "youngs_modulus_gpa": null, "mean_coordination": 2.627, "mean_bond_length_angstrom": 2.759, "formation_energy_ev_per_atom": -0.091, "static_dielectric_constant": 53.991, "refractive_index": 4.313, "tauc_gap_ev": 0.776, "bulk_modulus_gpa": null, "shear_modulus_gpa": null, "electronic_dielectric_constant": 18.385, "hse06_gap_between_levels_at_gamma_ev": 0.989, "failures": [], "structure_from_the_learned_potential": {"cubic_cell_side_angstrom": 14.732, "positions_angstrom": {"Sb": [[3.325, 1.717, 12.254], [14.069, 0.85, 11.36], [8.726, 3.318, 3.522], [6.926, 2.31, 14.571], [4.905, 3.587, 8.827], [9.763, 0.221, 9.227], [2.091, 14.099, 5.305], [9.294, 13.588, 4.862], [11.332, 8.158, 4.925], [5.703, 12.099, 6.351], [3.167, 9.064, 7.75], [1.108, 7.765, 6.114], [4.859, 8.332, 11.362], [11.504, 12.538, 12.131], [0.969, 9.52, 0.495], [13.283, 8.458, 1.59], [6.321, 0.762, 11.482], [6.312, 11.425, 2.702], [6.44, 6.168, 1.511], [14.23, 3.972, 5.768], [12.136, 10.883, 0.317], [8.796, 4.146, 10.32], [3.394, 4.217, 4.417], [12.298, 10.283, 8.339], [0.048, 13.737, 7.333], [4.707, 12.0, 12.979], [9.022, 8.246, 8.0], [3.093, 7.56, 0.963], [14.537, 12.378, 14.474], [7.613, 4.647, 5.968], [0.752, 2.98, 12.766], [12.775, 8.929, 12.272], [1.215, 6.711, 11.72], [11.815, 11.807, 2.966], [1.383, 5.197, 0.946], [1.749, 10.66, 3.08], [8.552, 7.622, 12.121], [8.683, 10.15, 0.574], [12.653, 4.36, 9.377], [1.268, 10.544, 9.34], [7.794, 11.707, 10.459], [3.632, 14.614, 0.986], [9.954, 5.067, 14.541], [10.989, 1.545, 6.837], [12.942, 0.944, 3.264], [10.191, 10.444, 6.361], [3.927, 0.232, 7.337], [12.552, 4.554, 2.113]], "Se": [[8.588, 1.222, 5.697], [13.91, 11.235, 11.767], [3.865, 11.44, 1.643], [10.19, 4.193, 8.107], [6.464, 8.757, 1.11], [11.916, 14.01, 5.747], [3.191, 7.123, 9.606], [2.468, 13.854, 13.515], [11.718, 3.506, 4.429], [14.561, 11.12, 6.937], [10.031, 8.15, 14.258], [6.346, 2.993, 2.285], [0.599, 2.012, 4.551], [14.691, 5.792, 3.092], [14.011, 7.778, 10.287], [6.754, 1.656, 9.034], [3.962, 6.677, 13.361], [13.583, 9.522, 3.986], [6.834, 10.318, 12.684], [9.649, 10.127, 3.019], [2.758, 1.937, 8.867], [8.512, 13.028, 8.02], [13.531, 2.423, 1.095], [5.324, 13.131, 10.614], [13.792, 2.485, 7.945], [7.491, 5.369, 13.685], [6.351, 10.056, 4.89], [3.163, 11.673, 5.772], [3.789, 2.382, 0.025], [8.577, 7.133, 5.651], [0.861, 4.364, 10.549], [3.027, 10.195, 11.778], [10.461, 5.913, 11.489], [12.924, 14.502, 13.485]], "Te": [[14.008, 6.006, 13.929], [6.359, 14.121, 0.145], [6.995, 6.084, 9.453], [12.103, 13.394, 9.495], [8.852, 14.081, 12.223], [6.509, 9.691, 8.624], [2.933, 8.209, 4.006], [9.771, 2.25, 0.111], [10.267, 14.2, 2.183], [10.303, 9.804, 10.785], [2.189, 5.145, 6.82], [2.006, 13.284, 9.411], [5.537, 6.126, 4.65], [14.681, 13.473, 2.457], [6.16, 13.899, 4.07], [4.822, 4.046, 11.581], [5.095, 2.31, 5.599], [12.442, 7.471, 7.445], [11.818, 2.544, 11.395], [9.126, 6.025, 2.442]]}}, "structure_relaxed_by_dft": {"cubic_cell_side_angstrom": 14.799, "positions_angstrom": {"Sb": [[3.419, 1.758, 12.02], [14.202, 0.911, 11.545], [8.771, 3.323, 3.558], [6.839, 2.337, 14.719], [4.979, 3.636, 8.799], [10.007, 0.277, 9.378], [2.173, 14.222, 5.294], [9.288, 13.658, 4.786], [11.376, 8.207, 4.895], [5.747, 12.202, 6.276], [2.976, 9.079, 7.787], [1.099, 7.743, 5.972], [4.951, 8.428, 11.458], [11.53, 12.6, 12.244], [0.992, 9.491, 0.45], [13.332, 8.534, 1.552], [6.232, 0.786, 11.517], [6.275, 11.658, 2.605], [6.451, 6.142, 1.474], [14.218, 4.013, 5.963], [12.176, 11.001, 0.385], [8.778, 4.145, 10.446], [3.437, 4.197, 4.403], [12.35, 10.248, 8.315], [0.1, 13.887, 7.282], [4.734, 11.974, 12.996], [8.966, 8.296, 7.994], [3.087, 7.563, 0.911], [14.62, 12.395, 14.503], [7.647, 4.686, 5.974], [0.827, 3.173, 12.878], [12.912, 9.006, 12.421], [1.27, 6.89, 11.7], [11.948, 11.98, 3.02], [1.437, 5.151, 1.112], [1.767, 10.689, 3.044], [8.667, 7.72, 12.179], [8.63, 10.081, 0.63], [12.589, 4.341, 9.523], [0.955, 10.621, 9.124], [7.924, 11.79, 10.462], [3.609, 14.699, 0.77], [9.971, 5.033, 14.58], [11.046, 1.397, 6.881], [12.983, 1.084, 3.435], [10.21, 10.436, 6.365], [3.951, 0.249, 7.402], [12.608, 4.7, 2.169]], "Se": [[8.619, 1.168, 5.781], [14.271, 11.208, 12.036], [3.838, 11.485, 1.569], [10.187, 4.053, 8.236], [6.48, 8.736, 1.35], [11.775, 13.842, 5.842], [3.052, 7.154, 9.597], [2.633, 13.811, 13.314], [11.716, 3.84, 4.463], [14.593, 11.295, 6.776], [10.079, 8.156, 14.359], [6.349, 3.027, 2.384], [0.52, 2.072, 4.696], [14.791, 5.903, 3.148], [13.92, 7.733, 10.415], [6.715, 1.636, 9.058], [3.976, 6.683, 13.38], [13.647, 9.507, 3.955], [6.797, 10.054, 12.729], [9.761, 10.103, 2.953], [2.782, 1.987, 8.896], [8.654, 13.127, 8.256], [13.548, 2.47, 1.254], [5.476, 13.152, 10.665], [13.842, 2.51, 8.113], [7.507, 5.476, 13.74], [6.465, 10.25, 4.765], [3.182, 11.793, 5.75], [3.782, 2.361, 14.628], [8.563, 7.189, 5.646], [0.939, 4.478, 10.641], [3.109, 10.293, 11.761], [10.506, 5.852, 11.602], [13.101, 14.548, 13.655]], "Te": [[14.173, 5.627, 13.996], [6.373, 14.25, 0.114], [7.061, 6.109, 9.485], [12.326, 13.531, 9.682], [8.986, 13.783, 12.487], [6.549, 9.755, 8.517], [3.074, 8.36, 4.043], [9.697, 2.225, 0.061], [10.334, 14.26, 2.191], [10.533, 9.866, 10.891], [2.176, 5.164, 6.772], [1.958, 13.274, 9.379], [5.546, 6.11, 4.7], [14.552, 13.632, 2.618], [6.045, 14.078, 4.016], [4.918, 4.108, 11.555], [5.111, 2.287, 5.649], [12.567, 7.52, 7.423], [11.926, 2.573, 11.634], [9.119, 6.002, 2.425]]}}, "structure_as_vasp_had_left_it": {"cubic_cell_side_angstrom": 14.787, "positions_angstrom": {"Sb": [[3.43, 1.748, 12.132], [14.217, 0.859, 11.355], [8.738, 3.328, 3.541], [6.793, 2.357, 14.714], [4.998, 3.578, 8.85], [9.952, 0.251, 9.291], [2.145, 14.187, 5.315], [9.334, 13.681, 4.809], [11.375, 8.196, 4.909], [5.764, 12.169, 6.324], [3.086, 9.059, 7.717], [1.083, 7.744, 6.0], [4.885, 8.362, 11.382], [11.582, 12.606, 12.199], [0.961, 9.534, 0.461], [13.313, 8.512, 1.576], [6.407, 0.676, 11.557], [6.28, 11.609, 2.644], [6.443, 6.187, 1.479], [14.212, 3.986, 5.916], [12.147, 10.98, 0.354], [8.789, 4.129, 10.466], [3.437, 4.216, 4.422], [12.375, 10.23, 8.34], [0.092, 13.835, 7.347], [4.726, 11.957, 13.017], [8.99, 8.273, 8.017], [3.071, 7.598, 0.907], [14.605, 12.416, 14.506], [7.637, 4.684, 5.984], [0.857, 3.024, 12.743], [12.82, 8.951, 12.387], [1.244, 6.854, 11.773], [11.877, 11.926, 2.999], [1.395, 5.204, 1.028], [1.734, 10.702, 3.08], [8.636, 7.731, 12.155], [8.656, 10.14, 0.591], [12.602, 4.363, 9.52], [1.131, 10.555, 9.214], [7.879, 11.747, 10.491], [3.568, 14.682, 0.875], [9.952, 5.057, 14.586], [11.058, 1.493, 6.866], [12.989, 1.056, 3.324], [10.223, 10.44, 6.391], [3.94, 0.231, 7.419], [12.591, 4.656, 2.097]], "Se": [[8.63, 1.212, 5.752], [14.101, 11.219, 11.971], [3.827, 11.51, 1.617], [10.188, 4.088, 8.244], [6.482, 8.789, 1.275], [11.896, 13.982, 5.753], [3.175, 7.146, 9.569], [2.572, 13.829, 13.41], [11.708, 3.686, 4.367], [14.629, 11.232, 6.873], [10.055, 8.159, 14.346], [6.3, 3.062, 2.388], [0.533, 2.03, 4.668], [14.75, 5.883, 3.117], [13.916, 7.735, 10.397], [6.794, 1.596, 9.091], [3.878, 6.62, 13.364], [13.637, 9.517, 3.982], [6.831, 10.177, 12.701], [9.722, 10.132, 2.975], [2.781, 1.966, 8.933], [8.618, 13.095, 8.163], [13.602, 2.486, 1.141], [5.41, 13.155, 10.676], [13.834, 2.506, 8.101], [7.468, 5.469, 13.761], [6.459, 10.198, 4.807], [3.193, 11.765, 5.761], [3.739, 2.384, 14.716], [8.557, 7.19, 5.656], [0.957, 4.481, 10.6], [3.072, 10.261, 11.751], [10.491, 5.88, 11.608], [13.107, 14.556, 13.528]], "Te": [[14.137, 5.891, 13.942], [6.327, 14.233, 0.14], [7.058, 6.09, 9.5], [12.258, 13.443, 9.577], [8.929, 13.876, 12.425], [6.538, 9.717, 8.569], [3.028, 8.31, 4.014], [9.669, 2.242, 0.051], [10.32, 14.252, 2.156], [10.428, 9.875, 10.846], [2.122, 5.138, 6.796], [2.002, 13.259, 9.422], [5.527, 6.142, 4.753], [14.628, 13.573, 2.52], [6.113, 14.039, 4.079], [4.907, 4.102, 11.585], [5.101, 2.287, 5.664], [12.538, 7.475, 7.431], [11.951, 2.542, 11.598], [9.113, 6.037, 2.445]]}}, "notes_on_the_results": {"why_null": "Values of youngs_modulus_gpa, bulk_modulus_gpa and shear_modulus_gpa that aren't known to be sound are left out."}, "run_times": ["melt and quench on a learned NEP in LAMMPS, and an anneal on PET-MAD-S 1.6, 6 runs (98 to 102 atoms): 915 to 1,440 s each on 4 vCPUs (AMD EPYC).", "r²SCAN+rVV10 relaxation in our DFT code, 6 runs (98 to 102 atoms): 97 to 275 s each on 8 vCPUs (AMD EPYC, Intel Xeon).", "r²SCAN optical spectrum and HSE06 levels in our DFT code, 6 runs (98 to 102 atoms): 148 to 280 s each on 16 vCPUs (AMD EPYC, Intel Xeon)."]}